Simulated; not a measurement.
{"formula": "ZnGeP2", "space_group": "I-42d", "property": "relaxed structure and ground state", "method": {"name": "RPBE", "program": "dft", "in_general": "The crystal is relaxed with density functional theory in a plane-wave PAW code, using RPBE, a GGA functional, with spin. DFT starts from a learned potential's guess (PET-MAD or PET-OMat) where that lies near the starting structure, and from the starting structure too where the guess goes far. A few collinear magnetic orders are tried wherever a moment survives, and the relaxation keeps the starting symmetry unless such an order lowers it. All this is at 0 K, for perfectly ordered crystals, without zero-point energy, spin–orbit coupling, a Hubbard U or long-range dispersion forces."}, "structure": {"cell": {"a": 5.554, "c": 10.935}, "sites": [["Zn", "4a", 0, 0, 0], ["Ge", "4b", 0, 0, 0.5], ["P", "8d", 0.2548, 0.25, 0.125]], "relaxed_in": "RPBE", "starting_structure": "a measured one from the Crystallography Open Database", "before_relaxation": {"space_group": "I-42d", "cell": {"a": 5.46, "c": 10.76}, "sites": [["Zn", "4a", 0, 0, 0], ["Ge", "4b", 0, 0, 0.5], ["P", "8d", 0.264, 0.25, 0.125]]}}, "values": {"volume_Å3_per_atom": 21.08, "density_g_per_cm3": 3.94, "formation_energy_eV_per_atom": -0.223, "band_gap_eV": 1.09, "least_direct_gap_eV": 1.09, "magnetic_order": "none"}, "measured": ["Measured at an unlisted temperature: a = 5.460 Å and c = 10.760 Å (Pfister, Acta Crystallographica 11, 221, 1958; COD 2310649). The relaxed volume is 5.2% larger. In the measured cell, the relaxed fractional coordinates put every atom within 0.05 Å of its measured place."], "notes_on_the_results": {"notes": ["Relaxed ZnGeP₂: space group I-42d, 8 atoms in the primitive cell, 21.08 Å³ per atom, 3.94 g/cm³", "Neighbours: Zn has 4 P at 2.41 Å [ZnP₄ tetrahedron]. Ge has 4 P at 2.38 Å [GeP₄ tetrahedron]. P has 2 Ge at 2.38 Å and 2 Zn at 2.41 Å. The shortest Zn–Zn distance is 3.90 Å, Zn–Ge 3.90 Å and Ge–Ge 3.90 Å.", "Formation energy: −0.223 eV per atom, from hcp Zn (space group P6_3/mmc), Ge (space group Fd-3m) and black P (space group Cmce; measured enthalpies start from red P or else from white P, which lies higher).", "Magnetism: no moments survive from a start with parallel spins.", "Band gap (RPBE): 1.09 eV, direct, at Γ."]}, "run_times": {"this_calculation": ["RPBE single point, 2 runs (8 atoms): 5 s (245 k-points) and 8 s (75 k-points, spin-polarised) on 4 vCPUs (Intel Xeon).", "RPBE relaxation (8 atoms, 75 k-points, 5 steps): 10 s on 4 vCPUs (Intel Xeon).", "RPBE single point with band energies, 2 runs (8 atoms, 75 k-points): 8 s (bands at 61 k-points) and 17 s (bands at 25 k-points) on 4 vCPUs (Intel Xeon).", "Together these used 3.2 vCPU-minutes."]}}